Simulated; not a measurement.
{"formula": "Rh2Se3", "space_group": "P-31c", "property": "Bader charges", "method": {"name": "r²SCAN, with Bader's analysis of the density", "program": "our DFT code", "known_error": "In our tests on over 100 crystals, our DFT code's and VASP's mean charges of an element differed by 0.01 e in the median, and by about 0.3 e at most, in perchlorates, where our DFT code's match a calculation with all the electrons."}, "notes": ["A Bader charge is not an oxidation state: in a salt it's usually smaller, and in an alloy it also counts how the atoms share the space.", "Our own script averages the atoms' charges, and gives any maximum of the density on a bond between two like atoms of a non-metal or metalloid to those atoms.", "Electrons between the atoms, as in an electride, count as an atom's unless the density has a maximum there."], "structure": {"cell": {"a": 6.37, "c": 11.246}, "sites": [["Rh", "2b", 0, 0, 0], ["Rh", "2c", "1/3", "2/3", 0.25], ["Rh", "4f", "1/3", "2/3", 0.5185], ["Se", "12i", 0.0203, 0.3457, 0.1156]], "relaxed_in": "r²SCAN", "starting_structure": "a calculated one from the Open Quantum Materials Database"}, "values": {"mean_charges_e": {"Rh": 0.34, "Se": -0.23}, "mean_basin_volumes_Å3": {"Rh": 15.5, "Se": 22.6}}, "ground_state": {"method": "r²SCAN", "program": "our DFT code", "energy_above_hull_meV_per_atom": 47, "magnetic_order": "none"}, "notes_on_the_results": {"notes": ["The remaining notes are on the crystal's structure and ground state.", "The crystal lies 47 meV per atom above another structure of this formula, one from the Materials Project in space group Pbcn."]}, "run_times": {"this_property": ["Our DFT code, r²SCAN single point with Bader charges (20 atoms, 320 k-points): 36 s on 16 vCPUs (Intel Xeon)."]}}